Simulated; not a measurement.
{"formula": "Bi3Te2Se2", "space_group": "C2/m", "property": "plasma frequency and Fermi velocity", "method": {"name": "r²SCAN+rVV10", "program": "The DFT code and BoltzTraP2 26.3.1", "known_error": "In our tests on 28 metals, its plasma frequencies missed the measured ones by 13% in the median and were mostly too high, most of all in the magnets Fe and FeSn, at 1.7 and 2.6 times the measured."}, "notes": ["BoltzTraP2 interpolated the bands from 704 irreducible k-points. The sums over the Fermi surface are at 300 K, without spin–orbit coupling. The plasma frequency is Drude's, unscreened. All electrons are taken to have one mean free path λ, which isn't calculated. Correlations that make electrons heavier are left out."], "structure": {"cell": {"a": 14.271, "b": 4.34, "c": 7.443, "beta": 94.35}, "sites": [["Bi", "2a", 0, 0, 0], ["Bi", "4i", 0.2582, 0, 0.7509], ["Te", "4i", 0.1172, 0, 0.3861], ["Se", "4i", 0.3719, 0, 0.0961]], "relaxed_in": "r²SCAN+rVV10", "starting_structure": "a calculated one from the Alexandria database"}, "values": {"plasma_frequency_eV": 3.84, "rms_fermi_velocity_1e5_m_per_s": 7.0, "resistivity_times_mean_free_path_1e-16_ohm_m2": 25.8, "lowest_plasma_frequency_eV": 2.36, "highest_plasma_frequency_eV": 5.13, "resistivity_times_mean_free_path_along_best_axis_1e-16_ohm_m2": 16.3, "resistivity_times_mean_free_path_along_worst_axis_1e-16_ohm_m2": 52.3}, "ground_state": {"method": "r²SCAN+rVV10", "program": "dft", "energy_above_hull_meV_per_atom": 78, "magnetic_order": "none"}, "notes_on_the_results": {"notes": ["The plasma frequency is 5.13 eV at 17° from [101], 3.51 along b and 2.36 at 18° from [10−1], with a root mean square of 3.84. On their own k-mesh, these sums have 0.38 states per eV and atom at the Fermi level.", "The resistivity times λ is 16.3 × 10⁻¹⁶ Ω m² at 14° from [101], 27.8 along b and 52.3 at 21° from [10−1], with a harmonic mean of 25.8."]}, "run_times": {"this_property": ["r²SCAN+rVV10 single point with band energies, 5 runs (7 atoms, 192 k-points): from 12 s (bands at 320 k-points) to 26 s (bands at 704 k-points) on 16 vCPUs (AMD EPYC), summing to 84 s.", "BoltzTraP2, band interpolation and Boltzmann transport, 3 runs (7 atoms, 4 bands): from 5 s (112 irreducible k-points) to 8 s (704 irreducible k-points) on 4 vCPUs (Intel Xeon), summing to 20 s.", "Together these used 24 vCPU-minutes."]}}